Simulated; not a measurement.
{"material": "amorphous SiO₂/largely crystalline HfO₂ with an oxide layer of 50% Ge and 50% Tl", "family": "dipole layers between amorphous silica and largely crystalline hafnia", "design": {"dopant": "Tl", "codopant": "Ge", "share": 50}, "added_cations_1e14_per_cm2": {"Ge": 3.63, "Tl": 3.63}, "method": "Learned potentials made this structure. NEP89 quenched the two films, and PET-MAD relaxed them, and then, with every mass set to 25 u, melted the middle of the stack at 5000 K, held it at 3200 K for 4.5 ps, cooled it to 1400 K in 9 ps and then to 100 K, and relaxed it. r²SCAN at 500 eV (PAW, Γ point, dipole correction) then relaxed it for up to 12 steps, towards 0.12 eV/Å. Atoms tagged 0 stayed where the potentials put them, and those tagged 2 moved as one body. The undoped stacks' and crystalline oxides' values were calculated beforehand in the DFT code, with the same PAW files. A threshold shift is the vacuum step of a blank, which is the same stack with a layer of HfO₂, less this stack's.", "check_against_measurements": "This method missed its check: for six elements, differences between mean shifts were 0.32 V off, where 0.25 was allowed and predicting no change gives 0.44. That supports a large change's direction, and not its size. The other quantities are unchecked. No measured shift was compared for Ge. No measured shift was compared for Tl.", "limits": "There is no silicon channel, gate metal or fixed charge, and the layer was put at the interface by hand. The potentials have no explicit long-range electrostatics. PET-MAD's energies favour large dipoles more than r²SCAN's do, so it probably exaggerates differences between layers. The slab's free faces can set its gap. The melt's height is fixed by an assumed volume for each oxide, which the added thickness mostly repeats.", "note": "This is one small glass. Its step scatters from glass to glass by 0.6 to 1.2 V, depending on the layer, so only the mean of many is a prediction. A state's shares are as the DFT code divides it among the atoms, and another division would give other shares.", "zero_of_the_shifts": "The blank only adds HfO₂ to HfO₂, which should shift nothing, yet its vacuum step lies 0.26 ± 0.05 V from that of the stack with no layer, for an unknown cause. So the zero of these shifts is unsure by about that much, and those from the blank were mostly more negative than the measured ones.", "threshold_shift_of_all_cells_V": {"mean": -0.809, "standard_error": 0.084, "cells": 128, "mean_from_the_stack_with_no_layer": -0.544}, "r2SCAN": {"vacuum_step_hafnia_less_silica_eV": -0.349, "slab_gap_eV": 3.838, "highest_filled_state_shares": {"Si": 0.0, "O": 0.67, "Hf": 0.01, "Ge": 0.02, "Tl": 0.3}, "lowest_empty_state_shares": {"Si": 0.01, "O": 0.46, "Hf": 0.18, "Ge": 0.05, "Tl": 0.3}, "threshold_shift_V": -1.124, "largest_force_left_eV_per_angstrom": 1.31, "dopants": {"Ge": {"effective_coordination_number": 4.35, "oxygen_bond_angstrom": 1.796, "share_of_its_oxygens_on_Si": 0.12, "share_of_its_oxygens_on_Hf": 0.82}, "Tl": {"effective_coordination_number": 4.18, "oxygen_bond_angstrom": 2.715, "share_of_its_oxygens_on_Si": 0.21, "share_of_its_oxygens_on_Hf": 0.74}}, "Si_O_Si_bridges": 47, "oxygens_on_one_Si": 2, "O_O_bonds": 0}, "structure_from_the_learned_potentials": {"cell_angstrom": [10.5, 10.5, 29.0], "elements": "Si Si O O O O O Si O O Si O O O Si O O O Si O O Si Si O O O O Si O O O O Si O Si O Si O Si O O O O O Si O Si Si Si O O Si Si O O O O O O Si O O O O O Si O Si Si O Si O O O O Hf O Hf Hf Hf O O O O O O Hf Hf Hf O O O Hf Hf Hf O O O O O Hf O O O O Hf Hf O O Hf O Hf O O O Hf Hf O O O Hf Hf O O Hf O Hf Hf O Hf O Hf O O O O O O O O O O O O O O O O O O Ge Tl Tl O O O Tl Ge O Ge Tl Ge", "tags": "000111010100000011001001000110110001111011011111100000000101101100010110222122122112112112122112112122221111222212121212121111222122111111112222111111111111111111", "positions_angstrom": [[7.484, 8.54, 6.208], [7.099, 0.85, 6.196], [1.597, 6.34, 5.865], [5.646, 0.627, 12.04], [5.646, 4.569, 12.121], [8.278, 0.014, 11.462], [4.735, 9.194, 8.874], [1.399, 8.039, 10.971], [6.748, 2.186, 5.33], [0.309, 0.68, 10.95], [2.865, 2.581, 6.333], [6.34, 3.605, 7.44], [8.898, 7.745, 6.254], [1.711, 3.65, 5.896], [1.023, 4.974, 6.507], [5.766, 0.5, 7.096], [3.037, 5.205, 12.43], [8.245, 4.805, 11.988], [5.43, 6.338, 5.971], [4.28, 2.982, 5.693], [7.156, 2.511, 11.102], [6.027, 9.98, 8.346], [9.657, 0.68, 8.026], [10.017, 3.02, 11.51], [5.428, 6.012, 7.586], [2.886, 7.628, 7.822], [1.308, 4.886, 8.109], [4.098, 4.139, 11.841], [1.522, 6.628, 10.181], [9.919, 5.189, 6.315], [6.592, 0.375, 9.567], [0.37, 5.374, 12.624], [6.574, 5.019, 8.223], [10.076, 2.051, 8.821], [5.82, 3.424, 5.899], [1.642, 2.87, 10.118], [6.917, 0.89, 11.058], [1.064, 0.693, 15.074], [1.817, 6.123, 13.03], [6.456, 7.503, 5.542], [3.623, 1.272, 10.519], [9.982, 5.103, 10.078], [7.07, 8.876, 7.756], [1.859, 7.642, 12.445], [6.949, 4.131, 11.249], [6.676, 4.776, 9.795], [9.824, 4.623, 11.616], [4.097, 1.176, 12.138], [9.667, 10.064, 10.692], [3.097, 2.569, 7.932], [2.08, 8.963, 5.736], [1.762, 10.338, 6.567], [2.645, 7.499, 6.218], [8.332, 1.097, 7.216], [2.472, 10.2, 8.01], [7.482, 9.965, 5.396], [10.321, 6.966, 8.266], [2.48, 8.954, 10.215], [4.007, 6.961, 5.528], [0.571, 5.858, 9.166], [3.347, 0.331, 13.321], [2.395, 1.121, 5.812], [9.383, 10.005, 9.1], [3.963, 3.843, 10.226], [0.201, 0.15, 6.896], [9.241, 6.435, 7.145], [7.943, 5.784, 7.836], [0.23, 2.174, 10.33], [3.154, 8.936, 8.744], [10.374, 8.656, 11.108], [3.131, 2.575, 9.588], [5.884, 4.93, 5.244], [5.598, 4.029, 21.74], [5.6, 7.53, 21.733], [8.126, 0.536, 21.934], [2.818, 9.365, 18.374], [8.123, 7.534, 21.931], [4.342, 0.53, 23.317], [2.929, 2.187, 18.148], [9.591, 4.032, 23.329], [2.872, 7.526, 21.924], [6.743, 5.788, 20.119], [1.531, 2.216, 20.041], [0.351, 0.542, 21.736], [9.465, 2.296, 19.913], [1.507, 5.879, 19.89], [4.343, 4.028, 23.323], [8.028, 2.336, 18.332], [0.08, 7.561, 19.423], [5.632, 2.282, 23.697], [7.34, 1.969, 16.409], [0.347, 4.03, 21.746], [9.592, 7.533, 23.318], [8.104, 5.746, 18.588], [0.142, 3.97, 19.624], [3.192, 2.276, 23.752], [1.456, 9.28, 20.008], [9.356, 9.312, 19.488], [0.383, 9.284, 23.68], [6.751, 2.32, 20.039], [1.76, 9.28, 22.213], [0.349, 7.528, 21.736], [2.876, 0.533, 21.927], [3.193, 9.278, 23.738], [2.865, 9.201, 15.876], [0.162, 0.644, 19.554], [5.406, 3.994, 19.593], [6.791, 4.109, 18.119], [8.442, 5.788, 23.751], [9.595, 0.534, 23.321], [5.602, 0.54, 21.738], [1.756, 2.28, 22.226], [1.603, 6.245, 16.946], [5.631, 9.281, 23.685], [8.936, 0.23, 14.908], [7.008, 5.782, 22.222], [10.359, 10.226, 16.307], [8.123, 4.033, 21.943], [4.243, 2.269, 19.733], [3.193, 5.783, 23.749], [5.272, 7.503, 19.665], [7.01, 9.284, 22.221], [9.282, 4.068, 18.042], [6.789, 7.609, 18.236], [5.39, 0.497, 19.665], [4.107, 0.406, 18.075], [4.34, 7.527, 23.312], [1.755, 5.777, 22.225], [8.444, 9.283, 23.749], [2.825, 5.567, 18.356], [0.382, 5.784, 23.697], [7.008, 2.284, 22.228], [4.218, 9.255, 19.935], [6.996, 0.361, 18.421], [3.731, 7.496, 18.127], [9.598, 1.022, 17.768], [6.728, 9.182, 20.136], [9.361, 7.115, 17.932], [1.551, 0.584, 17.992], [0.125, 8.446, 15.185], [8.444, 2.282, 23.756], [5.631, 5.781, 23.689], [0.384, 2.28, 23.7], [2.872, 4.029, 21.94], [2.008, 6.396, 14.59], [4.261, 5.697, 19.851], [3.946, 2.727, 12.638], [4.071, 3.996, 17.881], [9.5, 5.74, 20.023], [1.002, 8.587, 17.595], [7.778, 9.18, 18.575], [5.395, 3.4, 15.522], [0.318, 4.044, 15.869], [1.543, 3.824, 18.105], [8.288, 9.407, 16.848], [6.005, 10.153, 15.206], [8.577, 8.446, 13.833], [2.779, 0.428, 15.053], [3.341, 1.8, 16.017], [7.437, 0.286, 15.877], [5.219, 7.963, 15.441], [1.499, 7.661, 15.904]]}, "structure_after_r2SCAN": {"cell_angstrom": [10.5, 10.5, 29.0], "elements": "Si Si O O O O O Si O O Si O O O Si O O O Si O O Si Si O O O O Si O O O O Si O Si O Si O Si O O O O O Si O Si Si Si O O Si Si O O O O O O Si O O O O O Si O Si Si O Si O O O O Hf O Hf Hf Hf O O O O O O Hf Hf Hf O O O Hf Hf Hf O O O O O Hf O O O O Hf Hf O O Hf O Hf O O O Hf Hf O O O Hf Hf O O Hf O Hf Hf O Hf O Hf O O O O O O O O O O O O O O O O O O Ge Tl Tl O O O Tl Ge O Ge Tl Ge", "tags": "000111010100000011001001000110110001111011011111100000000101101100010110222122122112112112122112112122221111222212121212121111222122111111112222111111111111111111", "positions_angstrom": [[7.484, 8.54, 6.208], [7.099, 0.85, 6.196], [1.597, 6.34, 5.865], [5.702, 0.563, 11.933], [5.628, 4.449, 12.097], [8.341, -0.022, 11.384], [4.735, 9.194, 8.874], [1.453, 7.948, 11.038], [6.748, 2.186, 5.33], [0.399, 0.624, 10.905], [2.865, 2.581, 6.333], [6.34, 3.605, 7.44], [8.898, 7.745, 6.254], [1.711, 3.65, 5.896], [1.023, 4.974, 6.507], [5.766, 0.5, 7.096], [3.012, 4.999, 12.374], [8.22, 4.738, 11.953], [5.43, 6.338, 5.971], [4.28, 2.982, 5.693], [7.198, 2.467, 11.037], [6.027, 9.98, 8.346], [9.657, 0.68, 8.026], [9.997, 2.934, 11.461], [5.428, 6.012, 7.586], [2.886, 7.628, 7.822], [1.308, 4.886, 8.109], [4.103, 3.974, 11.784], [1.506, 6.554, 10.206], [9.919, 5.189, 6.315], [6.657, 0.369, 9.512], [0.329, 5.24, 12.517], [6.574, 5.019, 8.223], [10.076, 2.051, 8.821], [5.82, 3.424, 5.899], [1.687, 2.821, 10.138], [6.99, 0.849, 11.006], [0.945, 0.002, 14.393], [1.778, 5.866, 12.959], [6.456, 7.503, 5.542], [3.695, 1.161, 10.308], [9.934, 5.036, 10.006], [7.07, 8.876, 7.756], [1.917, 7.435, 12.494], [6.932, 4.06, 11.215], [6.675, 4.746, 9.782], [9.773, 4.526, 11.529], [4.124, 0.997, 11.916], [9.75, 10.013, 10.681], [3.097, 2.569, 7.932], [2.08, 8.963, 5.736], [1.762, 10.338, 6.567], [2.645, 7.499, 6.218], [8.332, 1.097, 7.216], [2.472, 10.2, 8.01], [7.482, 9.965, 5.396], [10.321, 6.966, 8.266], [2.516, 8.856, 10.234], [4.007, 6.961, 5.528], [0.55, 5.839, 9.166], [3.302, 0.018, 12.874], [2.395, 1.121, 5.812], [9.456, 9.971, 9.082], [4.013, 3.77, 10.159], [0.201, 0.15, 6.896], [9.241, 6.435, 7.145], [7.943, 5.784, 7.836], [0.273, 2.117, 10.311], [3.154, 8.936, 8.744], [10.443, 8.605, 11.132], [3.156, 2.521, 9.548], [5.884, 4.93, 5.244], [5.545, 3.274, 21.006], [5.547, 6.774, 20.999], [8.072, -0.22, 21.2], [2.771, 8.762, 17.519], [8.069, 6.779, 21.197], [4.288, -0.226, 22.583], [2.83, 1.541, 17.615], [9.538, 3.276, 22.595], [2.818, 6.771, 21.19], [6.669, 5.036, 19.378], [1.471, 1.558, 19.341], [0.298, -0.213, 21.002], [9.404, 1.534, 19.145], [1.454, 5.054, 19.328], [4.29, 3.272, 22.588], [7.952, 1.587, 17.598], [0.018, 6.874, 18.808], [5.578, 1.526, 22.963], [7.169, 1.254, 15.696], [0.294, 3.274, 21.012], [9.538, 6.777, 22.584], [7.958, 4.998, 17.862], [0.045, 3.259, 18.884], [3.139, 1.52, 23.018], [1.416, 8.469, 19.259], [9.337, 8.733, 18.829], [0.33, 8.529, 22.946], [6.707, 1.592, 19.299], [1.706, 8.525, 21.479], [0.296, 6.773, 21.001], [2.822, -0.223, 21.192], [3.139, 8.522, 23.004], [2.978, 8.93, 15.358], [0.078, -0.109, 18.831], [5.314, 3.276, 18.906], [6.657, 3.369, 17.386], [8.388, 5.032, 23.016], [9.542, -0.222, 22.586], [5.549, -0.216, 21.004], [1.702, 1.524, 21.492], [0.76, 5.622, 16.957], [5.578, 8.525, 22.95], [8.733, -0.445, 14.132], [6.954, 5.027, 21.488], [10.134, 9.472, 15.482], [8.07, 3.277, 21.209], [4.206, 1.56, 19.139], [3.14, 5.027, 23.014], [5.14, 6.794, 18.926], [6.957, 8.529, 21.487], [9.134, 3.338, 17.326], [6.403, 6.842, 17.354], [5.385, -0.218, 18.91], [4.095, -0.158, 17.355], [4.287, 6.772, 22.578], [1.702, 5.021, 21.491], [8.391, 8.528, 23.015], [2.672, 4.872, 17.766], [0.328, 5.029, 22.962], [6.954, 1.528, 21.494], [4.178, 8.56, 19.071], [6.989, -0.405, 17.718], [3.385, 6.746, 17.364], [9.57, 0.331, 16.921], [6.708, 8.319, 19.366], [8.856, 6.812, 17.551], [1.536, -0.075, 17.393], [-0.323, 7.53, 14.521], [8.39, 1.527, 23.022], [5.578, 5.026, 22.955], [0.33, 1.524, 22.965], [2.818, 3.273, 21.206], [1.864, 5.802, 14.581], [4.144, 5.002, 19.168], [3.911, 2.523, 12.474], [3.952, 3.337, 17.294], [9.431, 5.029, 19.216], [0.78, 8.079, 16.804], [7.771, 8.269, 17.81], [5.356, 2.959, 15.091], [0.298, 2.675, 15.09], [1.43, 3.146, 17.357], [8.122, 8.703, 16.066], [5.95, 9.328, 14.397], [7.903, 7.807, 13.136], [2.695, -0.037, 14.58], [3.044, 1.447, 15.454], [7.257, -0.42, 15.182], [4.868, 7.253, 14.83], [0.68, 6.697, 15.63]]}, "run_times": ["melt and quench of 2 cells with the learned potential PET-MAD, 64 runs (162 atoms): 2,270 to 5,699 s each on 4 vCPUs (AMD EPYC, Intel Xeon).", "r²SCAN relaxation, 128 runs (162 atoms): 89 to 699 s each on 16 vCPUs (AMD EPYC, Intel Xeon).", "HSE06 single point, 4 runs (162 atoms): 408 to 1,136 s each on 16 vCPUs (AMD EPYC, Intel Xeon)."]}